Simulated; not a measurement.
{"material": "HfIr₃ on CdS(0001)", "family": "metallic compounds on III–V and II–VI semiconductors", "design": {"semiconductor": "CdS", "face": "(0001)", "contact": "HfIr3"}, "name": "HfIr₃ on CdS(0001)", "semiconductor": "CdS", "semiconductor_face": "(0001)", "contact": "HfIr3", "contact_structure": "relaxed from COD 1522740", "contact_space_group": "Pm-3m", "spin": "none, so any magnetic order is left out", "terminating_element": null, "segregated_element": null, "method": "Periodic cells of alternating semiconductor and contact, each with two interfaces and its own orientation of the contact, which takes the strain. The learned potential PET-MAD chose each cell's endings and arrangement. Our DFT code then relaxed all but the semiconductor's middle in r²SCAN (PAW, 480 eV). A barrier joins r²SCAN's Fermi level to the bulk's HSE06 band edges through the electrostatic potential in that middle, with spin–orbit coupling in the valence edge. It is the named face's, and the interface energy is the mean of that face's and the opposite one's. The interface energy is against the bulk semiconductor and the strained contact, whose strain energy is the learned potential's, at the chemical potentials given, which are in the middle of any range that is left free, and against the pure element for any added atoms. That with no reservoir has each cell at the potentials that favour it least, of those that the two crystals allow. A relaxation has settled once its forces are under 0.12 eV/Å and the next step promises under 0.03 eV, or once they are under 0.35 eV/Å and two steps have gained under 0.03 eV.", "check_against_measurements": {"summary": "This method failed its comparison with measurements on such contacts. Against 47 published barriers of cleanly laid contacts on III–V crystals, nearly all pure metals and two on an antimony-covered face, it was 0.30 eV off (root mean square), and 0.19 eV too low on average. The difference between two contacts on one crystal was 0.22 eV off, which is worse than the 0.17 eV of predicting none, though the difference between two semiconductors under one metal did beat that. These compounds, the ordered alloys and interface energies are unchecked. So these values are this method's, and aren't known to be a real contact's.", "properties": {}}, "notes": ["with one cell, the barrier is that of the arrangement found, and another search could give a different one", "on this polar face the barrier is rough, as the potential's slope in the semiconductor's middle is followed in a straight line to the face", "every interface is clean and at 0 K; the search lets the outer 3 to 4 Å of each crystal mix, which for a reactive metal can take up most or all of the contact, as that may be only 11 Å thick", "the search is short and can miss the lowest arrangement, and the barriers have no image lowering or band bending", "the k-mesh is shifted to leave out the zone's centre, so states at a band's very edge aren't sampled; a negative barrier means that the Fermi level lies in the band, and its size is rough", "VASP supplied the band edges' small steps from the k-mesh to the true extrema, and the spin–orbit shift", "the search could add or remove outer atoms, so the element that meets the contact needn't be the one that usually ends this face", "the comparison with measurements above has no II–VI crystal; in a separate one, electron barriers on ZnS, ZnTe and CdTe were nearly 0.4 eV too low"], "caution": "Some of these results are doubtful; see the notes after them.", "electron_barrier_eV": -0.57, "hole_barrier_eV": 2.73, "hse06_band_gap_eV": 2.16, "interface_energy_J_per_m2": 1.19, "interface_energy_with_no_reservoir_J_per_m2": 1.94, "values_are": "means over the cells", "cells_without_a_result": 0, "barrier_standard_error_eV": 0.14, "barrier_standard_error_is": "from the 0.14 eV by which such a contact's cells usually scatter", "chemical_potentials_against_the_elements_eV": {"Cd": -0.81, "S": -0.81, "Hf": -1.7, "Ir": -0.57}, "cells": [{"contact_face": "(111)", "contact_strains_percent": [-1.0, -1.0], "area_angstrom2": 105.4, "formula": "Cd48Hf27Ir72S54", "electron_barrier_eV": -0.57, "hole_barrier_eV": 2.73, "interface_energy_J_per_m2": 1.19, "rough_electron_barrier_at_the_opposite_face_eV": 0.18, "depth_of_the_deepest_atom_whose_bonding_differs_from_the_bulks_angstrom": 4.0, "k_mesh": [4, 4, 1], "largest_force_eV_per_angstrom": 0.113, "relaxation_settled": true, "thickest_mixed_layer_angstrom": 0.6, "contact_atoms": 99, "contact_atoms_over_3.6_angstrom_from_the_semiconductors": 64, "structure_from_the_learned_potential": {"lattice_angstrom": [[-2.085, 10.835, 0.0], [-8.341, -7.223, 0.0], [-2.933, -8.127, 38.629]], "species": ["Hf", "Ir", "Ir", "Ir", "Hf", "Ir", "Hf", "Ir", "Ir", "Ir", "Ir", "Ir", "Ir", "Hf", "Ir", "Ir", "Ir", "Ir", "Ir", "Hf", "Ir", "Hf", "Ir", "Ir", "Ir", "Ir", "Hf", "Ir", "Hf", "Ir", "Ir", "Ir", "S", "S", "S", "S", "S", "Hf", "Cd", "Cd", "Cd", "Cd", "Cd", "Cd", "S", "S", "S", "S", "S", "S", "S", "Cd", "Cd", "Cd", "Cd", "Cd", "Cd", "Cd", "S", "S", "S", "S", "S", "S", "S", "Cd", "Cd", "Cd", "Cd", "Cd", "Cd", "Cd", "S", "S", "S", "S", "S", "S", "S", "Cd", "Cd", "Cd", "Cd", "Cd", "Cd", "Cd", "S", "S", "S", "S", "S", "S", "S", "Cd", "Cd", "Cd", "Cd", "Cd", "Cd", "Cd", "S", "S", "S", "S", "S", "S", "S", "Cd", "Cd", "Cd", "Cd", "Cd", "Cd", "Cd", "S", "S", "S", "S", "Cd", "S", "Cd", "S", "S", "Cd", "Cd", "Cd", "Cd", "Cd", "S", "S", "Hf", "Hf", "S", "S", "S", "S", "S", "Hf", "Hf", "Ir", "Hf", "Hf", "Ir", "Ir", "Ir", "Ir", "Ir", "Ir", "Ir", "Ir", "Ir", "Ir", "Ir", "Ir", "Ir", "Ir", "Ir", "Ir", "Ir", "Ir", "Ir", "Ir", "Ir", "Hf", "Ir", "Hf", "Ir", "Hf", "Hf", "Hf", "Hf", "Hf", "Hf", "Ir", "Ir", "Ir", "Ir", "Ir", "Ir", "Ir", "Ir", "Ir", "Ir", "Ir", "Ir", "Hf", "Hf", "Hf", "Hf", "Ir", "Ir", "Ir", "Ir", "Ir", "Ir", "Ir", "Ir", "Ir", "Ir", "Ir", "Ir"], "cartesian_positions_angstrom": [[-4.72, -1.943, -16.124], [-7.893, 1.69, -16.131], [-5.274, 0.767, -16.115], [-8.408, 4.396, -16.093], [-5.805, 3.482, -16.061], [-7.359, -1.021, -16.097], [-0.596, 1.685, -16.035], [-3.186, 2.572, -16.064], [-2.14, 9.82, -16.077], [-2.67, -0.13, -16.076], [-3.687, 5.289, -16.046], [-6.297, 6.189, -16.066], [-4.212, 7.993, -16.067], [-1.606, 7.118, -16.018], [-1.07, 4.387, -16.031], [-6.816, -3.735, -16.035], [-6.288, -2.209, -13.876], [-4.737, 2.242, -13.863], [-5.215, 4.98, -13.836], [-6.86, 0.545, -13.918], [-4.248, -0.423, -13.86], [-1.627, -1.333, -13.887], [-7.847, -6.746, -13.831], [-7.364, 3.189, -13.826], [-5.761, 7.648, -13.809], [-3.168, 6.768, -13.767], [-2.623, 4.059, -13.815], [-8.864, -1.344, -13.75], [-7.811, 5.842, -13.82], [-9.423, 1.44, -13.741], [-2.169, 1.358, -13.722], [-8.351, -4.011, -13.68], [-4.474, 3.625, -12.009], [-2.011, 5.751, -11.932], [-5.811, -0.758, -11.93], [-7.601, -5.398, -11.868], [-6.629, 6.865, -11.693], [-6.802, -3.066, -11.429], [-3.065, -0.072, -11.365], [-2.147, 9.979, -11.36], [-4.116, 7.804, -11.333], [-8.562, 0.518, -11.328], [-1.896, 2.626, -11.263], [-7.009, 3.459, -11.229], [-4.055, 0.063, -8.955], [-2.057, 3.551, -8.927], [-6.381, -3.495, -8.91], [-10.4, 3.553, -8.909], [-8.312, -0.018, -8.896], [-4.169, 7.221, -8.865], [-6.342, 3.65, -8.826], [-6.32, 6.087, -8.075], [-2.078, 5.992, -8.07], [-4.196, 2.448, -8.056], [-6.138, -1.078, -8.038], [-8.368, -4.887, -8.013], [-2.058, -1.21, -7.997], [-8.366, 2.368, -7.984], [-8.341, -4.816, -5.5], [-2.085, 6.019, -5.5], [-6.256, -1.204, -5.5], [-8.341, 2.408, -5.5], [-2.085, -1.204, -5.5], [-4.17, 2.408, -5.5], [-6.256, 6.019, -5.5], [-6.256, -3.612, -4.666], [-8.341, 0.0, -4.666], [-4.17, 0.0, -4.666], [-6.256, 3.612, -4.666], [0.0, 0.0, -4.666], [-2.085, 3.612, -4.666], [-4.17, 7.223, -4.666], [-6.256, -3.612, -2.112], [-8.341, 0.0, -2.112], [-4.17, 0.0, -2.112], [-6.256, 3.612, -2.112], [0.0, 0.0, -2.112], [-2.085, 3.612, -2.112], [-4.17, 7.223, -2.112], [-8.341, -4.816, -1.277], [-2.085, 6.019, -1.277], [-6.256, -1.204, -1.277], [-8.341, 2.408, -1.277], [-2.085, -1.204, -1.277], [-4.17, 2.408, -1.277], [-6.256, 6.019, -1.277], [-8.341, -4.816, 1.277], [-2.085, 6.019, 1.277], [-6.256, -1.204, 1.277], [-8.341, 2.408, 1.277], [-2.085, -1.204, 1.277], [-4.17, 2.408, 1.277], [-6.256, 6.019, 1.277], [-6.256, -3.612, 2.112], [-8.341, 0.0, 2.112], [-4.17, 0.0, 2.112], [-6.256, 3.612, 2.112], [0.0, 0.0, 2.112], [-2.085, 3.612, 2.112], [-4.17, 7.223, 2.112], [-6.256, -3.612, 4.666], [-8.341, 0.0, 4.666], [-4.17, 0.0, 4.666], [-6.256, 3.612, 4.666], [0.0, 0.0, 4.666], [-2.085, 3.612, 4.666], [-4.17, 7.223, 4.666], [-8.341, -4.816, 5.5], [-2.085, 6.019, 5.5], [-6.256, -1.204, 5.5], [-8.341, 2.408, 5.5], [-2.085, -1.204, 5.5], [-4.17, 2.408, 5.5], [-6.256, 6.019, 5.5], [-2.116, -1.082, 8.0], [-6.329, 5.917, 8.026], [-6.189, -1.145, 8.066], [-4.286, 2.339, 8.063], [-2.122, 3.492, 8.333], [-8.182, 2.447, 8.134], [-4.286, 7.279, 8.404], [-2.05, 6.014, 8.186], [-8.219, -4.866, 8.286], [-10.373, 3.403, 8.83], [-6.087, -3.491, 8.888], [-8.208, 0.064, 8.935], [-4.146, -0.016, 9.094], [-6.152, 3.656, 9.219], [-4.255, 7.543, 10.881], [-2.379, 3.244, 11.02], [-2.637, 5.782, 11.21], [-8.398, -4.784, 11.266], [-6.455, -3.092, 11.426], [-10.353, 3.521, 11.43], [-8.781, -0.148, 11.43], [-4.153, 0.18, 11.596], [-5.672, 4.369, 11.74], [-3.484, 1.982, 13.308], [-7.675, -1.643, 13.334], [-1.447, 3.814, 13.295], [-4.572, 7.441, 13.405], [-8.683, 3.762, 13.456], [-4.018, 4.725, 13.395], [-6.111, 2.851, 13.407], [-0.908, 1.019, 13.426], [-7.055, -4.365, 13.462], [-6.634, 5.591, 13.458], [-5.619, 0.164, 13.464], [-2.977, -0.741, 13.465], [-8.196, 1.068, 13.491], [-5.076, -2.584, 13.492], [-1.951, 6.55, 13.538], [-2.48, 9.221, 13.527], [-9.22, -1.966, 15.654], [-2.469, 0.807, 15.647], [-2.997, 3.482, 15.656], [-5.057, 1.675, 15.654], [-7.16, -0.153, 15.674], [-3.503, 6.198, 15.687], [-7.67, 2.576, 15.699], [-4.026, 8.888, 15.7], [-8.214, 5.273, 15.713], [-6.109, 7.102, 15.707], [-8.729, -4.635, 15.681], [-10.266, 3.493, 15.71], [-4.543, -1.027, 15.702], [-6.638, -2.826, 15.727], [-5.607, 4.39, 15.708], [-9.75, 0.802, 15.783], [-1.432, -0.428, 17.977], [-5.589, -4.043, 18.016], [-2.466, 4.976, 17.97], [-6.629, 1.367, 17.978], [-7.681, -5.846, 17.972], [-3.505, -2.239, 17.986], [-8.726, -0.445, 17.991], [-4.551, 3.176, 17.947], [-8.192, -3.146, 17.973], [-4.024, 0.466, 17.965], [-9.235, 2.284, 17.99], [-5.069, 5.887, 17.98], [-1.937, 2.276, 17.955], [-6.111, -1.333, 17.98], [-2.99, 7.683, 17.995], [-7.144, 4.087, 17.992], [-4.559, 7.388, 20.268], [-8.721, 3.794, 20.252], [-3.515, 1.984, 20.225], [-7.678, -1.635, 20.259], [-2.467, 9.194, 20.241], [-6.632, 5.588, 20.308], [-1.426, 3.782, 20.278], [-5.588, 0.167, 20.271], [-0.905, 1.074, 20.263], [-5.073, -2.53, 20.31], [-1.955, 6.483, 20.271], [-6.111, 2.881, 20.274], [-2.991, -0.736, 20.264], [-7.158, -4.338, 20.296], [-4.035, 4.682, 20.277], [-8.191, 1.078, 20.256]]}, "structure_relaxed_in_r2scan": {"lattice_angstrom": [[-2.085, 10.835, 0.0], [-8.341, -7.223, 0.0], [-2.917, -8.121, 38.648]], "species": ["Hf", "Ir", "Ir", "Ir", "Hf", "Ir", "Hf", "Ir", "Ir", "Ir", "Ir", "Ir", "Ir", "Hf", "Ir", "Ir", "Ir", "Ir", "Ir", "Hf", "Ir", "Hf", "Ir", "Ir", "Ir", "Ir", "Hf", "Ir", "Hf", "Ir", "Ir", "Ir", "S", "S", "S", "S", "S", "Hf", "Cd", "Cd", "Cd", "Cd", "Cd", "Cd", "S", "S", "S", "S", "S", "S", "S", "Cd", "Cd", "Cd", "Cd", "Cd", "Cd", "Cd", "S", "S", "S", "S", "S", "S", "S", "Cd", "Cd", "Cd", "Cd", "Cd", "Cd", "Cd", "S", "S", "S", "S", "S", "S", "S", "Cd", "Cd", "Cd", "Cd", "Cd", "Cd", "Cd", "S", "S", "S", "S", "S", "S", "S", "Cd", "Cd", "Cd", "Cd", "Cd", "Cd", "Cd", "S", "S", "S", "S", "S", "S", "S", "Cd", "Cd", "Cd", "Cd", "Cd", "Cd", "Cd", "S", "S", "S", "S", "Cd", "S", "Cd", "S", "S", "Cd", "Cd", "Cd", "Cd", "Cd", "S", "S", "Hf", "Hf", "S", "S", "S", "S", "S", "Hf", "Hf", "Ir", "Hf", "Hf", "Ir", "Ir", "Ir", "Ir", "Ir", "Ir", "Ir", "Ir", "Ir", "Ir", "Ir", "Ir", "Ir", "Ir", "Ir", "Ir", "Ir", "Ir", "Ir", "Ir", "Ir", "Hf", "Ir", "Hf", "Ir", "Hf", "Hf", "Hf", "Hf", "Hf", "Hf", "Ir", "Ir", "Ir", "Ir", "Ir", "Ir", "Ir", "Ir", "Ir", "Ir", "Ir", "Ir", "Hf", "Hf", "Hf", "Hf", "Ir", "Ir", "Ir", "Ir", "Ir", "Ir", "Ir", "Ir", "Ir", "Ir", "Ir", "Ir"], "cartesian_positions_angstrom": [[-4.737, -1.942, -16.111], [-7.893, 1.689, -16.13], [-5.292, 0.771, -16.114], [-8.401, 4.398, -16.099], [-5.795, 3.483, -16.074], [-7.37, -1.014, -16.114], [-0.589, 1.686, -16.05], [-3.178, 2.58, -16.07], [-2.163, 9.815, -16.084], [-2.679, -0.128, -16.082], [-3.7, 5.292, -16.061], [-6.317, 6.194, -16.083], [-4.23, 8.0, -16.067], [-1.613, 7.11, -16.035], [-1.086, 4.386, -16.052], [-6.828, -3.727, -16.058], [-6.3, -2.199, -13.857], [-4.769, 2.254, -13.848], [-5.26, 4.968, -13.819], [-6.86, 0.526, -13.914], [-4.266, -0.427, -13.878], [-1.643, -1.327, -13.901], [-7.879, -6.731, -13.825], [-7.392, 3.176, -13.868], [-5.756, 7.644, -13.795], [-3.164, 6.786, -13.775], [-2.647, 4.08, -13.833], [-8.888, -1.325, -13.771], [-7.841, 5.866, -13.851], [-9.424, 1.441, -13.786], [-2.189, 1.359, -13.753], [-8.397, -4.016, -13.69], [-4.454, 3.647, -12.023], [-2.029, 5.778, -11.954], [-5.801, -0.773, -11.929], [-7.61, -5.385, -11.89], [-6.568, 6.746, -11.671], [-6.702, -3.124, -11.445], [-3.064, 0.012, -11.392], [-2.051, 9.966, -11.37], [-4.128, 7.819, -11.348], [-8.52, 0.482, -11.369], [-1.884, 2.666, -11.294], [-6.988, 3.454, -11.274], [-4.065, 0.052, -8.949], [-2.057, 3.555, -8.902], [-6.372, -3.495, -8.892], [-10.405, 3.553, -8.903], [-8.316, -0.005, -8.881], [-4.164, 7.234, -8.86], [-6.338, 3.642, -8.824], [-6.313, 6.087, -8.104], [-2.071, 5.99, -8.093], [-4.195, 2.439, -8.075], [-6.153, -1.079, -8.056], [-8.358, -4.882, -8.03], [-2.066, -1.2, -8.009], [-8.365, 2.375, -7.996], [-8.341, -4.816, -5.5], [-2.085, 6.019, -5.5], [-6.256, -1.204, -5.5], [-8.341, 2.408, -5.5], [-2.085, -1.204, -5.5], [-4.17, 2.408, -5.5], [-6.256, 6.019, -5.5], [-6.256, -3.612, -4.666], [-8.341, 0.0, -4.666], [-4.17, 0.0, -4.666], [-6.256, 3.612, -4.666], [0.0, 0.0, -4.666], [-2.085, 3.612, -4.666], [-4.17, 7.223, -4.666], [-6.256, -3.612, -2.112], [-8.341, 0.0, -2.112], [-4.17, 0.0, -2.112], [-6.256, 3.612, -2.112], [0.0, 0.0, -2.112], [-2.085, 3.612, -2.112], [-4.17, 7.223, -2.112], [-8.341, -4.816, -1.277], [-2.085, 6.019, -1.277], [-6.256, -1.204, -1.277], [-8.341, 2.408, -1.277], [-2.085, -1.204, -1.277], [-4.17, 2.408, -1.277], [-6.256, 6.019, -1.277], [-8.341, -4.816, 1.277], [-2.085, 6.019, 1.277], [-6.256, -1.204, 1.277], [-8.341, 2.408, 1.277], [-2.085, -1.204, 1.277], [-4.17, 2.408, 1.277], [-6.256, 6.019, 1.277], [-6.256, -3.612, 2.112], [-8.341, 0.0, 2.112], [-4.17, 0.0, 2.112], [-6.256, 3.612, 2.112], [0.0, 0.0, 2.112], [-2.085, 3.612, 2.112], [-4.17, 7.223, 2.112], [-6.256, -3.612, 4.666], [-8.341, 0.0, 4.666], [-4.17, 0.0, 4.666], [-6.256, 3.612, 4.666], [0.0, 0.0, 4.666], [-2.085, 3.612, 4.666], [-4.17, 7.223, 4.666], [-8.341, -4.816, 5.5], [-2.085, 6.019, 5.5], [-6.256, -1.204, 5.5], [-8.341, 2.408, 5.5], [-2.085, -1.204, 5.5], [-4.17, 2.408, 5.5], [-6.256, 6.019, 5.5], [-2.103, -1.079, 7.986], [-6.312, 5.918, 8.007], [-6.183, -1.148, 8.053], [-4.275, 2.34, 8.043], [-2.113, 3.491, 8.406], [-8.164, 2.435, 8.107], [-4.257, 7.277, 8.412], [-2.027, 6.011, 8.136], [-8.211, -4.86, 8.248], [-10.347, 3.418, 8.824], [-6.077, -3.501, 8.905], [-8.214, 0.053, 8.948], [-4.141, -0.011, 9.104], [-6.138, 3.655, 9.229], [-4.286, 7.518, 10.876], [-2.404, 3.231, 11.033], [-2.645, 5.762, 11.279], [-8.399, -4.773, 11.297], [-6.47, -3.083, 11.408], [-10.308, 3.559, 11.382], [-8.787, -0.122, 11.443], [-4.177, 0.17, 11.624], [-5.725, 4.326, 11.764], [-3.504, 1.962, 13.344], [-7.68, -1.645, 13.328], [-1.453, 3.803, 13.28], [-4.573, 7.434, 13.39], [-8.7, 3.748, 13.433], [-4.044, 4.705, 13.4], [-6.13, 2.836, 13.454], [-0.913, 0.993, 13.421], [-7.054, -4.37, 13.457], [-6.632, 5.578, 13.488], [-5.619, 0.154, 13.46], [-3.002, -0.746, 13.446], [-8.203, 1.059, 13.496], [-5.081, -2.595, 13.498], [-1.939, 6.555, 13.547], [-2.483, 9.205, 13.549], [-9.218, -1.96, 15.667], [-2.466, 0.811, 15.666], [-2.994, 3.489, 15.657], [-5.054, 1.678, 15.681], [-7.16, -0.159, 15.691], [-3.509, 6.205, 15.683], [-7.679, 2.571, 15.702], [-4.035, 8.891, 15.715], [-8.21, 5.264, 15.712], [-6.101, 7.099, 15.711], [-8.722, -4.638, 15.675], [-10.26, 3.492, 15.715], [-4.543, -1.033, 15.699], [-6.649, -2.818, 15.718], [-5.604, 4.386, 15.73], [-9.753, 0.801, 15.787], [-1.428, -0.427, 18.002], [-5.585, -4.04, 18.017], [-2.467, 4.982, 17.986], [-6.63, 1.372, 18.004], [-7.679, -5.84, 17.977], [-3.514, -2.232, 17.988], [-8.726, -0.442, 17.992], [-4.547, 3.175, 17.97], [-8.195, -3.15, 17.98], [-4.027, 0.471, 17.971], [-9.238, 2.284, 17.994], [-5.068, 5.887, 17.992], [-1.936, 2.284, 17.961], [-6.111, -1.329, 17.986], [-2.993, 7.688, 17.991], [-7.148, 4.09, 18.002], [-4.554, 7.398, 20.267], [-8.718, 3.792, 20.264], [-3.507, 1.987, 20.241], [-7.674, -1.632, 20.26], [-2.465, 9.197, 20.263], [-6.63, 5.598, 20.302], [-1.422, 3.786, 20.279], [-5.585, 0.173, 20.282], [-0.899, 1.085, 20.269], [-5.069, -2.528, 20.309], [-1.952, 6.491, 20.289], [-6.104, 2.892, 20.288], [-2.994, -0.728, 20.273], [-7.155, -4.335, 20.297], [-4.036, 4.693, 20.287], [-8.2, 1.079, 20.272]]}}], "notes_on_the_results": {"notes": ["in cell 1 the two interfaces together are rich in the semiconductor's anions, as the search could choose among a face's endings and add atoms; a real contact with fewer to draw on could have another barrier", "at electron barriers under 0.18 eV the Fermi level is inside r²SCAN's own conduction band, whose electrons may hold the barrier up", "the search could add or remove atoms at the chemical potentials given, as if from a reservoir, and the interface energy includes what that gained; had the two crystals been their only source, with pure elements left over, the same cells would give 1.94 J/m², or less if those elements reacted in turn", "the calculated gap is 0.2 to 0.4 eV narrower than the measured one"]}, "run_times": ["structure search with the learned potential PET-MAD (201 atoms): 1,172 s on 16 vCPUs (Intel Xeon).", "r²SCAN relaxation in our DFT code (201 atoms): 218 s on 60 vCPUs (AMD EPYC).", "r²SCAN single point in our DFT code (201 atoms): 1,116 s on 60 vCPUs (AMD EPYC)."]}